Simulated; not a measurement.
{"formula": "La3Ni2Al3", "space_group": "Cmcm", "property": "optical response and colour of a metal", "method": {"name": "r²SCAN", "program": "dft", "known_error": "In our tests on 21 metals, its reflectance near 633 nm missed the measured one by 4 percentage points in the median, but by 19 to 28 in copper, TiN and AuAl₂, and in an earlier test by 38 in VN."}, "notes": ["The spectrum is that of independent particles, without local fields or spin–orbit coupling. The free electrons' damping isn't calculated, but taken as 0.1 eV. The transitions between bands are smeared by 0.1 eV, and their lifetimes, which would smooth peaks and dips, are left out.", "A reflectance is a flat surface's at normal incidence, and the colour is that of its mirror reflection in daylight. They and ε are means over polarisations. The film is free-standing and has that mean ε, and the sunlight is AM1.5G. The sphere is far smaller than the wavelength, and a value for a range is a mean over photon energy.", "r²SCAN misplaces the f levels of La, so the transitions from or to them are unreliable.", "The lowest plasmon is taken as the first energy at which ε₁ rises through zero with an ε₂ under 2, or under 5 if that zero is sharp. The strongest peak of energy loss can lie far higher. Over 8 eV ε₁ often grazes zero, so the plasmon can be many eV wide, and another zero could have counted. Its energy hasn't been tested against measurement."], "values": {"unscreened_plasma_energy_of_free_electrons_eV": 2.85, "least_unscreened_plasma_energy_over_polarisations_eV": 2.3, "polarisation_of_plasmon_and_onset": "along a", "lowest_plasmon_eV": 12.78, "interband_onset_eV": null, "reflectance_percent": {"450 nm": 56, "550 nm": 58, "633 nm": 59, "650 nm": 59}, "permittivity_at_633_nm": {"ε1": -4.9, "ε2": 20}, "interband_ε2": {"0.5 eV": 88, "0.75 eV": 54, "1 eV": 40, "1.25 eV": 31, "1.5 eV": 24, "2 eV": 19, "3 eV": 11, "5 eV": 5.8}, "plasmonic_quality_−ε1/ε2_at_633_nm": 0.25, "colour_CIELAB": {"L*": 81, "a*": -1, "b*": 2, "C*": 3}, "sunlight_absorbed_by_an_opaque_piece_percent": 38, "daylight_through_a_10_nm_film_percent": 24, "width_of_hyperbolic_range_eV": 0.0, "absorption_of_a_small_sphere_in_water_um2_per_um3": {"400 to 700 nm": 18, "700 to 1350 nm": 5.1}, "mean_interband_ε2_from_800_to_2500_nm": 43}, "structure": {"cell": {"a": 4.235, "b": 11.049, "c": 15.468}, "sites": [["La", "4c", 0, 0.1585, 0.25], ["La", "8f", 0, 0.4525, 0.1056], ["Ni", "8f", 0, 0.2671, 0.6132], ["Al", "4c", 0, 0.8602, 0.25], ["Al", "8f", 0, 0.1812, 0.0331]], "relaxed_in": "r²SCAN", "starting_structure": "a calculated one from the Alexandria database"}, "ground_state": {"method": "r²SCAN", "program": "dft", "energy_above_hull_meV_per_atom": 72, "magnetic_order": "none"}, "notes_on_the_results": {"notes": ["The free electrons' plasma energy is 2.85 eV (3.2 along a, 3.0 along b and 2.3 along c). The plasmon is given for light polarised along a, where the crystal conducts best. With the transitions between bands, the lowest plasmon lies at 12.78 eV, where that polarisation's ε₁ rises through zero and ε₂, with the free electrons' part, is 0.46.", "For light polarised along a, the ε₂ of the transitions between bands is already over 1 at 0.3 eV, the lowest energy that is looked at, so no onset is given. A clear window, in which it stays under 1 just above the plasmon, is looked for only where the plasmon lies under 5 eV.", "The absorption of a small sphere of it in water has no strong, clear peak between 0.5 and 5 eV, but rises to 87 μm² per μm³ by 5 eV. The sphere's plasmon needs ε₁ near −3.5 and a small ε₂."]}, "run_times": {"this_property": ["r²SCAN single point with independent-particle optics (16 atoms, 160 k-points, 40-point k-mesh for the optics, 275 bands, k·p interpolation between the k-points): 3.7 min on 4 vCPUs (AMD EPYC)."]}}